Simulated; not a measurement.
{"formula": "SrMg2Ga", "space_group": "Cmcm", "property": "plasma frequency and Fermi velocity", "method": {"name": "r²SCAN", "program": "The DFT code and BoltzTraP2 26.3.1", "known_error": "In our tests on 28 metals, its plasma frequencies missed the measured ones by 13% in the median and were mostly too high, most of all in the magnets Fe and FeSn, at 1.7 and 2.6 times the measured."}, "notes": ["BoltzTraP2 interpolated the bands from 430 irreducible k-points. The sums over the Fermi surface are at 300 K, without spin–orbit coupling. The plasma frequency is Drude's, unscreened. All electrons are taken to have one mean free path λ, which isn't calculated. Correlations that make electrons heavier are left out."], "structure": {"cell": {"a": 4.582, "b": 11.635, "c": 7.94}, "sites": [["Sr", "4c", 0, 0.0618, 0.25], ["Mg", "8f", 0, 0.346, 0.0586], ["Ga", "4c", 0, 0.7787, 0.25]], "relaxed_in": "r²SCAN", "starting_structure": "a calculated one from the Alexandria database"}, "values": {"plasma_frequency_eV": 3.58, "rms_fermi_velocity_1e5_m_per_s": 5.13, "resistivity_times_mean_free_path_1e-16_ohm_m2": 21.2, "lowest_plasma_frequency_eV": 3.13, "highest_plasma_frequency_eV": 3.93, "resistivity_times_mean_free_path_along_best_axis_1e-16_ohm_m2": 19.0, "resistivity_times_mean_free_path_along_worst_axis_1e-16_ohm_m2": 27.2}, "ground_state": {"method": "r²SCAN", "program": "dft", "energy_above_hull_meV_per_atom": 6, "magnetic_order": "none"}, "notes_on_the_results": {"notes": ["The plasma frequency is 3.93 eV along a, 3.64 along b and 3.13 along c, with a root mean square of 3.58. On their own k-mesh, these sums have 0.49 states per eV and atom at the Fermi level.", "The resistivity times λ is 19.0 × 10⁻¹⁶ Ω m² along a, 19.2 along b and 27.2 along c, with a harmonic mean of 21.2."]}, "run_times": {"this_property": ["r²SCAN single point with band energies (8 atoms, 240 k-points, bands at 70 k-points): 18 s on 4 vCPUs (AMD EPYC).", "r²SCAN single point with band energies, 4 runs (8 atoms, 240 k-points): from 10 s (bands at 172 k-points) to 13 s (bands at 430 k-points) on 16 vCPUs (AMD EPYC), summing to 47 s.", "BoltzTraP2, band interpolation and Boltzmann transport, 3 runs (8 atoms, 4 bands): from 3 s (70 irreducible k-points) to 6 s (430 irreducible k-points) on 4 vCPUs (AMD EPYC), summing to 14 s.", "Together these used 15 vCPU-minutes."]}}